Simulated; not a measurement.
{"formula": "YNbSi", "space_group": "I4/mmm", "property": "relaxed structure and formation energy", "method": {"name": "r²SCAN", "program": "dft", "known_error": "On alloys and other crystals with few anions or none in our tests, it missed measured formation enthalpies by 0.05 eV per atom and volumes by 1.5% on average. Its competing phases and elements may have used any of our builds. Put on one zero, their energies agreed within 0.13 meV per atom in nine of ten, but about one magnetic run in fifty ended in another state."}, "notes": ["A learned potential took the relaxation's first steps, and DFT finished it. No distortion of lower symmetry was looked for, except any that an order of spins or orbitals brings, so the crystal may be unstable against one.", "The hull is built from a list of measured and predicted phases of these elements, in the same method. Most of those were relaxed by a learned potential and then loosely by DFT, which in a few left the potential's cell as it was.", "In our tests the cohesive energies of 22 transition metals missed by 0.4 eV per atom on average, and a compound carries its elements' errors in proportion.", "The states at the Fermi level are averaged over about 0.1 eV.", "The formation energy is relative to hcp Y (ferromagnetic in r²SCAN, unlike the real metal; the moments lower that metal by about 40 meV per Y atom), bcc Nb and diamond Si.", "r²SCAN can give a metal moments that are too large, or that the real one lacks, and can choose the wrong order."], "structure": {"cell": {"a": 3.977, "c": 15.709}, "sites": [["Y", "4e", 0, 0, 0.176], ["Nb", "4c", 0, 0.5, 0], ["Si", "4e", 0, 0, 0.3782]], "relaxed_in": "r²SCAN", "before_relaxation": {"source": "a calculated one from the Alexandria database", "space_group": "I4/mmm", "cell": {"a": 3.987, "c": 15.654}, "sites": [["Y", "4e", 0, 0, 0.176], ["Nb", "4c", 0, 0.5, 0], ["Si", "4e", 0, 0, 0.377]]}}, "values": {"formation_energy_eV_per_atom": -0.679, "energy_above_hull_meV_per_atom": 39, "cohesive_energy_eV_per_atom": 5.75, "band_gap_eV": 0.0, "states_at_fermi_level_per_eV_per_atom": 0.63, "unenhanced_sommerfeld_coefficient_mJ_per_K2_per_mol_of_atoms": 1.48, "density_g_per_cm3": 5.61, "volume_Å3_per_atom": 20.7, "magnetic_order": "antiferromagnetic", "kind_of_order_is_decided_in_this_method": true, "net_moment_μB_per_formula_unit": 0.0, "dimensions_of_bonding": 3, "is_polar": false, "nearest_neighbours_Å": {"Nb–Si": 2.76, "Y–Si": 2.94}, "neighbours": {"Y": "5 Si (4 at 2.94 and 1 at 3.18 Å), 4 Nb at 3.41 Å and 4 Y at 3.65 Å", "Nb": "4 Si at 2.76 Å, 4 Nb at 2.81 Å and 4 Y at 3.41 Å", "Si": "4 Nb at 2.76 Å and 5 Y (4 at 2.94 and 1 at 3.18 Å)"}, "shortest_distances_of_other_pairs_Å": {"Si–Si": 3.83}, "lowest_mixture_of_other_formulas": [{"formula": "Y5Si3", "space_group": "P6_3/mcm", "share_of_atoms": 0.533, "formation_energy_eV_per_atom": -0.784, "structure_is_from": "the Materials Project"}, {"formula": "Nb5Si3", "space_group": "I4/mcm", "share_of_atoms": 0.356, "formation_energy_eV_per_atom": -0.738, "structure_is_from": "the Materials Project"}, {"formula": "Nb", "share_of_atoms": 0.111}], "energy_above_that_mixture_meV_per_atom": 1}, "notes_on_the_results": {"notes": ["The crystal lies 39 meV per atom above another structure of this formula, one from OQMD in space group P4/nmm. That structure has a formation energy of −0.718 eV per atom and 20.8 Å³ per atom, and is listed with 6 atoms in its primitive cell. On its own mesh of k-points, that structure's gap is zero in r²SCAN."]}, "run_times": {"relaxation_and_ground_state": ["The learned potential PET-MAD, first guess at the structure, which DFT may not use (6 atoms): 11 s on 4 vCPUs (AMD EPYC).", "r²SCAN single point, 11 runs: from 5 s (6 atoms, 243 k-points, light settings) to 23 s (12 atoms, 196 k-points, spin-polarised, light settings) on 4 vCPUs (AMD EPYC), summing to 2.2 min.", "r²SCAN single point, 5 runs (12 atoms, spin-polarised): from 12 s (200 k-points, light settings) to 19 s (288 k-points, light settings) on 16 vCPUs (AMD EPYC), summing to 74 s.", "r²SCAN relaxation (6 atoms, 400 k-points, spin-polarised, 6 steps): 10 s on 16 vCPUs (AMD EPYC).", "r²SCAN single point with band energies (12 atoms, 392 k-points, bands at 111 k-points, spin-polarised): 25 s on 16 vCPUs (AMD EPYC).", "Together these used 39 vCPU-minutes."]}}